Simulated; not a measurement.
{"formula": "AcFeN3", "space_group": "C2/m", "property": "refractive index and optical absorption", "method": {"name": "r²SCAN by independent particles, moved to HSE06's gap, without excitons, local fields, phonons or spin–orbit coupling", "program": "dft", "known_error": "We have no test on magnets, and in our tests on 54 other crystals with direct gaps over 1.2 eV, it missed the refractive index measured below the gap by 3% on average."}, "notes": ["In a magnet one shift for all transitions is crude, and those within an ion's own shell, which colour many such crystals, are missing. Its magnetic order, with its orbitals, has less symmetry than the given structure, and so adds to any difference between polarisations. Domains, or warmth, would average that part out.", "HSE06 can open a false gap in a magnetic chalcogenide, pnictide or intermetallic compound of V, Cr, Fe, Co or Ni that is really a metal, or make a real gap far too wide: in one of our tests three times the measured one.", "The onsets share the error of HSE06's gap. In our tests on 44 magnetic insulators of 3d metals, HSE06 missed the measured gap, mostly an edge of absorption, by 0.7 eV on average, and was usually too wide.", "The remaining notes are on the crystal's structure and ground state.", "r²SCAN can choose the wrong magnetic order, or give one to a crystal that really has none."], "caution": "Some of these results are doubtful; see the notes after them.", "values": {"refractive_index_at_long_wavelengths": 2.82, "electronic_permittivity": 7.94, "refractive_index_at_589_nm": 3.55, "refractive_index_at_589_nm_by_polarisation": {"along b": 2.78, "at 13° from a": 3.26, "at 22° from c": 4.41}, "birefringence_at_long_wavelengths": 1.126, "birefringence_at_589_nm": 1.627, "abbe_number": null, "onset_of_direct_absorption_at_1_per_μm_eV": 2.05, "onset_above_band_gap_eV": 0.04, "onset_of_direct_absorption_at_10_per_μm_eV": 2.4, "direct_absorption_at_589_nm_per_μm": 3.1, "efficiency_of_an_ideal_solar_cell_0.5_μm_thick_by_direct_absorption_percent": 21.0}, "structure": {"cell": {"a": 11.041, "b": 4.203, "c": 7.456, "beta": 99.78}, "sites": [["Fe", "4i", 0.0372, 0, 0.1523], ["Ac", "4i", 0.3234, 0, 0.2234], ["N", "4i", 0.1014, 0, 0.376], ["N", "4i", 0.128, 0, 0.9653], ["N", "4i", 0.1538, 0, 0.5306]], "relaxed_in": "r²SCAN", "starting_structure": "a calculated one from the Alexandria database"}, "ground_state": {"method": "r²SCAN", "program": "dft", "energy_above_hull_meV_per_atom": 163, "magnetic_order": "antiferromagnetic"}, "notes_on_the_results": {"notes": ["Every transition is moved up by 0.85 eV, which makes the least direct gap 2.04 eV, as in HSE06. The band gap in HSE06 is 2.00 eV, and without phonons nothing is absorbed between the two.", "The transition across r²SCAN's least direct gap is weak: its Kane energy 2|p|²/m is 0.32 eV, as a mean over polarisations. The first transition at that point whose mean Kane energy is 1 eV or more lies 0.92 eV higher.", "Some polarisation reaches 1 per μm at 2.04 eV, and at 2.18 eV all of them do, a spread of 0.13 eV. The first polarisation lies at 25° from a and the last at 48° from c, 86° apart.", "Up to 9 eV, the mean ε₂, smoothed by 0.1 eV, has peaks of 11 at 3.0 eV, 11 at 3.9 eV and 4.9 at 6.2 eV.", "Light of 589 nm lies above the direct gap, so the index there is the real part of a complex one, which we haven't tested and which can change fast with the wavelength. The mean index rises by 0.6767 from 656 to 486 nm, for an Abbe number of 3.8, which doesn't count, since the crystal absorbs at or near those wavelengths.", "Sunlight (AM1.5G) offers 14.5 mA/cm² above the band gap of 2.00 eV, of which a film 500 nm thick on a mirror, with no reflection at its front, absorbs 13.4. With only the radiative loss of a perfect absorber with that gap, a film's efficiency would be 21.0%.", "The remaining notes are on the crystal's structure and ground state.", "In its magnetic order, a distortion strains the crystal by up to 1.0% and shifts atoms by up to 0.03 Å, which is averaged out in the structure that is given.", "Without a U, the gap in r²SCAN of a compound with moments on an open d shell can be several times too narrow."]}, "run_times": {"this_property": ["HSE06 single point with band energies (20 atoms, 18 k-points, bands at 8 k-points, spin-polarised): 74 s on 32 vCPUs (AMD EPYC).", "r²SCAN single point with independent-particle optics, 2 runs (20 atoms, 144 k-points, spin-polarised): 2.0 min (1 k-point for the optics, 96 empty bands) and 44 min (137 empty bands, k·p interpolation between the k-points) on 16 vCPUs (Intel Xeon).", "Together these used 13 vCPU-hours."]}}